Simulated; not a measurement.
{"formula": "Pt2Ag3Au2", "space_group": "C2/m", "property": "orbital make-up of the electronic states", "method": {"name": "r²SCAN, with Löwdin's projections of the states", "program": "our DFT code", "known_error": "In our tests on 61 crystals, our DFT code and VASP agreed within 0.05 eV on a centre and 1 point on a share nine times in ten, but another choice of orbitals often changes a share by 10 to 60% of itself, and typically moves a centre by 0.1 eV, or by 0.3 for an early metal's d and 0.7 for a metal's p."}, "notes": ["Our DFT code projects the states on free atoms' orbitals, made orthogonal by Löwdin's method, and our own script averages over energy, so counts and shares are approximate.", "A shell's centre is the mean energy of the middle 80% of its filled states, over all its element's atoms, and its marks are the means around their 10% and 90% points. Its count includes its share of the bonds, so a formally empty shell has one too.", "Energies are from the Fermi level, and states are counted down to −12 eV. A shell may have gaps between its marks, so its centre is a mean and needn't be a level. Weight in a distant band can pull a mark far out, and the centre too.", "Densities of states are of both spins, and are converged to about 5%, except beside narrow peaks and in dips. Those at the Fermi level are averaged over about 0.1 eV, so beside a steep edge they take in its tail.", "These states are calculated without spin–orbit coupling, which would split Au 5d and Pt 5d."], "caution": "Some of these results are doubtful; see the notes after them.", "values": {"filled_shells": {"Pt 5d": {"electrons_per_atom": 9.2, "centre_eV": -2.4, "lower_mark_eV": -5.3, "upper_mark_eV": -0.7}, "Ag 4d": {"electrons_per_atom": 9.8, "centre_eV": -4.5, "lower_mark_eV": -6.1, "upper_mark_eV": -2.6}, "Au 5d": {"electrons_per_atom": 9.8, "centre_eV": -4.25, "lower_mark_eV": -6.0, "upper_mark_eV": -2.0}}, "states_at_the_fermi_level_per_eV_per_atom": 0.28, "mean_states_per_eV_per_atom_in_ranges_from_the_fermi_level": {"−1.5 to 0 eV": 0.92, "−0.3 to 0 eV": 0.29, "0 to 0.3 eV": 0.31, "0 to 1.5 eV": 0.29}, "shares_at_the_fermi_level_percent": {"Pt 5d": 38, "Au 5d": 8, "Ag 4d": 8, "the rest": 45}, "states_at_the_fermi_level_per_eV_per_atom_of_its_element": {"Pt 5d": 0.38, "Ag 4d": 0.052, "Au 5d": 0.083}}, "structure": {"cell": {"a": 9.052, "b": 4.098, "c": 6.345, "beta": 97.72}, "sites": [["Pt", "4i", 0.2841, 0, 0.8646], ["Ag", "2a", 0, 0, 0], ["Ag", "4i", 0.1457, 0, 0.4287], ["Au", "4i", 0.4302, 0, 0.2838]], "relaxed_in": "r²SCAN", "starting_structure": "a calculated one from the Alexandria database"}, "ground_state": {"method": "r²SCAN", "program": "our DFT code", "energy_above_hull_meV_per_atom": 50, "magnetic_order": "none"}, "notes_on_the_results": {"notes": ["Within 1.5 eV of the Fermi level the density of states, per eV and atom and averaged over about 0.1 eV, is highest (1.52) at −1.05 eV. Within 1.5 eV of the Fermi level it is lowest (0.27) at −0.05 eV.", "The rest of the states lies in shells that aren't named, such as most elements' outer s, or in no orbital, as between the atoms. At the Fermi level it is so large that the named shells are a poor description. Most metals' empty p shells aren't projected on, so their neighbours' counts and shares take in part of that weight."]}, "run_times": {"this_property": ["Our DFT code, r²SCAN single point with density of states (7 atoms, 600 k-points, 3,564-point k-mesh for the density of states): 37 s on 16 vCPUs (AMD EPYC)."]}}